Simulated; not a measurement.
{"formula": "BaPdTe", "space_group": "P6_3/mmc", "property": "spin–orbit splittings at the band edges", "method": {"name": "r²SCAN with spin–orbit coupling", "program": "dft", "known_error": "In our tests on 11 semiconductors with no atom heavier than tellurium, r²SCAN's split-off energies were typically 5% under the measured ones (in Carrier and Wei, arXiv:cond-mat/0403409), while its gaps are usually too narrow, and its spin splittings have had only one test against measurement (Sakano et al., arXiv:1205.3005)."}, "notes": ["The bands, and so the gap, were made self-consistent with spin–orbit coupling, with no atom moved.", "The crystal has an inversion, which with time reversal keeps every level twofold, so no band's spins are split.", "The remaining notes are on the crystal's structure and ground state.", "Without spin–orbit coupling, a narrow gap in r²SCAN+rVV10 of a compound of Sb, Te, Hg or Tl can be too wide as well as too narrow."], "values": {"r²SCAN_gap_without_the_coupling_eV": 0.29, "r²SCAN_gap_with_the_coupling_eV": 0.22, "valence_top_at": "Γ", "conduction_bottom_at": "M", "valence_spin_splitting_meV": 0, "valence_spin_splitting_coefficient_α_eV_Å": 0, "conduction_spin_splitting_meV": 0, "conduction_spin_splitting_coefficient_α_eV_Å": 0}, "structure": {"cell": {"a": 4.705, "c": 9.022}, "sites": [["Ba", "2a", 0, 0, 0], ["Pd", "2c", "1/3", "2/3", 0.25], ["Te", "2d", "1/3", "2/3", 0.75]], "relaxed_in": "r²SCAN+rVV10", "starting_structure": "a calculated one from the Alexandria database"}, "ground_state": {"method": "r²SCAN+rVV10", "program": "dft", "energy_above_hull_meV_per_atom": 48, "magnetic_order": "none"}, "notes_on_the_results": {"notes": ["Without the coupling, neither edge is a threefold level that lies clear of the other bands, so no split-off energy is given."]}, "run_times": {"this_property": ["r²SCAN single point, 2 runs (6 atoms): 5 s (75 k-points) and 11 s (256 k-points) on 4 vCPUs (AMD EPYC).", "r²SCAN single point with band energies, 2 runs (6 atoms, 196 k-points): 10 s (bands at 8 k-points) and 17 s (bands at 76 k-points) on 4 vCPUs (AMD EPYC).", "r²SCAN+SOC single point with band energies (6 atoms, 108 k-points, with a search for the band edges over many further k-points): 7 s on 16 vCPUs (AMD EPYC).", "Together these used 4.7 vCPU-minutes."]}}